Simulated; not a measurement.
{"material": "amorphous Al₃₆Na₃₁Si₁₇Zr₁₆ oxide", "family": "silicate glasses and oxynitrides", "design": {"base": "Al", "second": "Si", "second_percent": 17, "third": "Na", "third_percent": 31, "fourth": "Zr", "fourth_percent": 16, "nitrogen": 0}, "nominal_atomic_percent": {"Al": 15.29, "Na": 13.16, "O": 57.54, "Si": 7.22, "Zr": 6.79}, "method": "One cell of this glass, which learned potentials quenched from the melt and DFT then relaxed. One cell's values scatter about the glass's. Springs kept the hot anions from pairing. So fast a quench leaves more disorder than a real glass has, and the composition may really crystallise or unmix. VASP then calculated the cells in r²SCAN+rVV10 at one k-point, without spin. A cell counts as relaxed if no force is over 0.15 eV/Å. A learned potential proposes how the ions follow a strain or a field, and directions in which it slides are pinned. That can leave one cell's modulus a fifth too high. The moduli are Voigt's averages, an upper bound. Neighbours are counted within 1.32 times the cation's usual distance to its three nearest anions, and their means are over the cations. The mean bond length averages each kind of bond's median. The formation energy is from the elements' crystals and molecules, whose runs had their own cutoff and k-meshes, with no correction. The electrons' responses are plain r²SCAN's. The spectrum is of independent electrons on a finer mesh, with the empty bands raised by HSE06's shift. Tauc's line is fitted where α is 30,000 to 200,000 per cm, and no gap is given where it ends well below the cells' lowest transitions. The index is at 633 nm, from ε∞ in a finite field, with that spectrum's dispersion.", "check_against_measurements": {"summary": "Against measurements on dense films and bulk glasses of oxides and oxynitrides, this method's mean error, and its root-mean-square error in a change, were: density 1% low and 5% (45 cases); Young's modulus 18% low and 21% (29 cases); index 1% high and 3% (34 cases); dielectric constant κ 3% low and 37% (76 cases); Tauc gap 13% low and 23% (31 cases, and 1 with no value). Over amorphous materials of all sorts, they were 1% high and 2% for 50 bond lengths, and 1% high and 13% for 53 coordination numbers. No formation energy or thermal conductivity was compared.", "properties": {"density": {"bar": "met", "least_change_taken_as_resolved": "12%"}, "Young's modulus": {"bar": "missed, with an error in a change of 21% (23% among films), against a bar of 11% and 64% for predicting no change", "least_change_taken_as_resolved": "26%"}, "refractive index": {"bar": "missed, with an error in a change of 4.1% among films, against a bar of 3.5% and 19% for predicting no change", "least_change_taken_as_resolved": "7%"}, "dielectric constant κ": {"bar": "missed, with an error in a change of 37% (45% among films), against a bar of 15% and 90% for predicting no change", "least_change_taken_as_resolved": "57%"}, "Tauc gap": {"bar": "missed, with an error in a change of 23%, against a bar of 9% and 39% for predicting no change", "least_change_taken_as_resolved": "26%"}, "mean bond length": {"bar": "missed, with an error in a change of 2.7% among films, against a bar of 2% and 22% for predicting no change", "least_change_taken_as_resolved": "4%"}, "mean coordination number": {"bar": "missed, with an error in a change of 13% (15% among films), against a bar of 10% and 69% for predicting no change", "least_change_taken_as_resolved": "17%"}}}, "atoms_in_the_cell": {"Al": 15, "Na": 13, "O": 57, "Si": 8, "Zr": 6}, "density_g_per_cm3": 3.126, "youngs_modulus_gpa": 68.527, "mean_coordination": 4.881, "mean_bond_length_angstrom": 2.054, "formation_energy_ev_per_atom": -3.024, "bulk_modulus_gpa": 54.131, "shear_modulus_gpa": 26.581, "failures": [], "structure_from_the_learned_potential": {"cubic_cell_side_angstrom": 10.887, "positions_angstrom": {"Al": [[0.971, 4.678, 3.469], [2.735, 10.762, 0.385], [9.628, 1.046, 9.887], [0.596, 6.442, 0.749], [7.015, 10.003, 2.945], [9.193, 8.674, 10.177], [9.324, 0.803, 6.491], [4.683, 6.029, 0.652], [5.944, 9.359, 0.69], [2.124, 7.278, 4.781], [5.696, 1.69, 1.798], [3.729, 7.491, 8.902], [6.277, 6.843, 2.861], [9.842, 10.699, 1.736], [4.908, 1.827, 6.972]], "Na": [[2.368, 4.921, 6.718], [0.833, 3.026, 0.77], [9.922, 8.817, 6.944], [7.175, 4.239, 6.825], [10.066, 8.049, 2.883], [10.816, 1.848, 3.845], [6.556, 3.517, 9.964], [9.264, 6.032, 4.685], [4.363, 4.252, 4.218], [7.332, 10.637, 8.508], [7.041, 2.359, 4.469], [4.165, 10.31, 3.896], [9.941, 5.375, 8.894]], "O": [[5.714, 6.151, 4.359], [6.413, 0.139, 4.244], [0.212, 5.702, 2.273], [8.678, 9.885, 2.723], [10.638, 0.121, 5.552], [3.752, 9.448, 1.16], [6.081, 8.573, 2.442], [6.238, 5.708, 1.392], [6.299, 8.757, 5.405], [5.786, 10.362, 10.076], [0.362, 10.159, 2.625], [10.563, 4.038, 4.517], [10.707, 8.616, 9.098], [0.476, 3.053, 6.883], [6.248, 6.161, 7.451], [1.243, 10.114, 10.743], [9.388, 4.906, 6.73], [7.69, 5.689, 9.873], [5.648, 1.726, 8.589], [2.766, 9.715, 5.754], [2.909, 5.985, 8.693], [4.118, 6.898, 2.045], [8.331, 2.054, 10.586], [1.874, 7.589, 0.926], [2.629, 8.447, 3.435], [1.853, 3.243, 2.896], [0.537, 8.083, 5.003], [7.209, 2.507, 2.166], [7.958, 10.601, 6.314], [5.475, 3.051, 5.959], [4.851, 8.425, 7.873], [8.24, 8.456, 8.613], [5.225, 2.016, 0.175], [0.281, 1.877, 9.876], [2.445, 3.479, 8.972], [5.312, 0.053, 6.598], [8.093, 6.699, 2.857], [2.514, 8.722, 8.889], [3.491, 0.465, 9.742], [2.062, 5.566, 4.441], [4.403, 2.162, 2.917], [9.44, 10.376, 10.861], [8.997, 2.417, 5.829], [1.04, 5.211, 10.43], [7.389, 8.289, 0.111], [3.321, 7.042, 6.056], [9.395, 0.757, 8.21], [4.895, 7.233, 10.237], [1.334, 10.668, 8.117], [9.015, 4.115, 1.151], [3.656, 4.788, 0.062], [9.742, 1.609, 1.841], [2.302, 0.844, 3.927], [2.497, 1.291, 1.325], [6.169, 10.886, 1.673], [9.883, 7.22, 0.319], [3.207, 1.379, 7.199]], "Si": [[2.778, 1.892, 2.791], [3.045, 8.105, 1.89], [1.12, 9.505, 9.283], [10.085, 3.649, 6.037], [8.55, 2.561, 1.237], [5.062, 0.935, 9.886], [6.525, 10.318, 5.692], [2.524, 4.861, 9.798]], "Zr": [[1.102, 10.048, 4.464], [3.394, 10.165, 7.464], [6.756, 7.27, 9.091], [1.427, 1.914, 8.258], [8.3, 5.976, 0.994], [5.269, 7.15, 6.037]]}}, "structure_relaxed_by_dft": {"cubic_cell_side_angstrom": 10.824, "positions_angstrom": {"Al": [[0.948, 4.67, 3.456], [2.705, 10.691, 0.371], [9.582, 1.039, 9.845], [0.6, 6.409, 0.734], [6.99, 9.953, 2.921], [9.12, 8.615, 10.125], [9.261, 0.838, 6.441], [4.659, 5.937, 0.645], [5.878, 9.323, 0.682], [2.121, 7.234, 4.795], [5.66, 1.705, 1.787], [3.719, 7.402, 8.821], [6.206, 6.799, 2.823], [9.82, 10.605, 1.721], [4.835, 1.846, 6.916]], "Na": [[2.454, 4.779, 6.664], [0.79, 3.042, 0.79], [9.845, 8.846, 6.896], [7.13, 4.19, 6.815], [10.025, 7.975, 2.869], [10.749, 1.858, 3.838], [6.545, 3.518, 9.898], [9.218, 6.072, 4.697], [4.267, 4.279, 4.138], [7.295, 10.603, 8.466], [6.928, 2.424, 4.436], [4.163, 10.233, 3.852], [9.923, 5.597, 8.799]], "O": [[5.677, 6.097, 4.332], [6.403, 0.168, 4.217], [0.195, 5.702, 2.266], [8.652, 9.799, 2.707], [10.568, 0.162, 5.495], [3.759, 9.383, 1.138], [6.037, 8.537, 2.429], [6.223, 5.627, 1.37], [6.268, 8.708, 5.363], [5.735, 10.33, 10.005], [0.407, 10.061, 2.591], [10.468, 4.048, 4.485], [10.641, 8.481, 9.034], [0.449, 3.028, 6.823], [6.203, 6.09, 7.435], [1.23, 10.007, 10.671], [9.323, 4.935, 6.708], [7.689, 5.658, 9.832], [5.598, 1.765, 8.521], [2.774, 9.618, 5.712], [2.909, 5.898, 8.625], [4.147, 6.831, 2.05], [8.267, 2.025, 10.529], [1.912, 7.509, 0.902], [2.635, 8.377, 3.422], [1.816, 3.231, 2.883], [0.527, 8.034, 4.992], [7.173, 2.508, 2.169], [7.929, 10.538, 6.3], [5.348, 3.108, 5.916], [4.856, 8.372, 7.837], [8.189, 8.421, 8.548], [5.174, 2.042, 0.173], [0.305, 1.837, 9.873], [2.415, 3.414, 8.9], [5.288, 0.076, 6.563], [8.03, 6.66, 2.853], [2.516, 8.632, 8.824], [3.442, 0.473, 9.664], [2.069, 5.531, 4.418], [4.378, 2.191, 2.908], [9.391, 10.304, 10.79], [8.882, 2.448, 5.809], [1.006, 5.174, 10.35], [7.325, 8.267, 0.101], [3.306, 6.978, 6.078], [9.401, 0.781, 8.154], [4.857, 7.144, 10.177], [1.304, 10.549, 8.043], [9.028, 4.064, 1.166], [3.595, 4.714, 0.089], [9.704, 1.568, 1.841], [2.302, 0.845, 3.93], [2.481, 1.269, 1.326], [6.137, 0.019, 1.658], [9.829, 7.198, 0.331], [3.153, 1.352, 7.145]], "Si": [[2.759, 1.893, 2.782], [3.063, 8.037, 1.883], [1.11, 9.388, 9.212], [9.999, 3.667, 6.009], [8.514, 2.527, 1.243], [5.011, 0.967, 9.817], [6.498, 10.268, 5.659], [2.49, 4.79, 9.731]], "Zr": [[1.108, 9.991, 4.447], [3.397, 10.085, 7.428], [6.718, 7.225, 9.054], [1.366, 1.858, 8.205], [8.292, 5.912, 1.019], [5.255, 7.084, 6.009]]}}, "run_times": ["melt and quench on the learned potential PET-MAD-S 1.6 (with VASP's single points, to correct its pressure), 6 runs (96 to 99 atoms): 3,165 to 7,351 s each on 4 vCPUs (AMD EPYC, Intel Xeon).", "r²SCAN+rVV10 relaxation in VASP, 6 runs (96 to 99 atoms): 525 to 1,505 s each on 16 vCPUs (AMD EPYC, Intel Xeon).", "r²SCAN response to a field in VASP, 4 runs (96 to 99 atoms): 1,007 to 1,757 s each on 16 vCPUs (AMD EPYC).", "r²SCAN+rVV10 force constants in VASP, 4 runs (96 to 99 atoms): 791 to 1,365 s each on 16 vCPUs (AMD EPYC).", "r²SCAN+rVV10 elastic constants in VASP, 6 runs (96 to 99 atoms): 1,275 to 2,756 s each on 16 vCPUs (AMD EPYC, Intel Xeon).", "HSE06 levels in VASP, 4 runs (96 to 99 atoms): 122 to 257 s each on 16 vCPUs (AMD EPYC, Intel Xeon).", "r²SCAN optical spectrum in VASP, 4 runs (96 to 99 atoms): 352 to 506 s each on 16 vCPUs (AMD EPYC, Intel Xeon)."]}